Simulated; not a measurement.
{"reaction": "Ta(iPr)Cl4 → TaCl4 + iPr", "what": "Loss of iPr from tetrachloro(isopropyl)tantalum as a radical, in the gas", "ligands": {"iPr": "isopropyl"}, "about": "Each species is calculated as one uncharged molecule in vacuum, in its lowest form found, whatever its form in a real solid, liquid or vapour. Molecules are chosen to fill series, and some have never been made.", "series": ["Loss of X from TaCl4X as a radical, in the gas"], "method": {"program": "The DFT code, in Gaussian basis sets, with all electrons and scalar relativity (X2C).", "structures": "Shapes, conformers and spins were searched with the learned potential OrbMol-v2. The lowest few of each spin were then relaxed in PBE0-D3(BJ), which also gave the harmonic vibrations. That used x2c-TZVPPall on C and H, and the energies' basis on other atoms.", "energies": "Single points on those structures, each with a search for lower electronic states, in x2c-TZVPPall (quadruple zeta from K on) with added diffuse functions, and with no counterpoise correction. Open shells are unrestricted, and so is a singlet where that lowers it. Each species has the spin that is lowest in ωB97M-V, which is the main method. ωB97M(2) is a double hybrid. Its second-order term can fail badly for a partly filled d shell, above all in the first row.", "CCSD(T)": "On restricted Hartree–Fock orbitals, in x2c-TZVPPall, plus MP2's change on going to x2c-QZVPPall with added diffuse functions. Hf to Hg instead have cc-pwCVTZ-PP and cc-pwCVQZ-PP, with core potentials. The valence is correlated, with any shells just under it, and the rest is frozen. It isn't extrapolated to a complete basis.", "thermal_terms": "An ideal gas at 1 bar, of rigid rotors with PBE0-D3(BJ)'s unscaled harmonic vibrations. The entropy of modes under about 100 cm⁻¹ is damped by Grimme's formula. Only one conformer counts, so entropies and free energies of floppy molecules are rough. All the methods share these terms, and the spin–orbit shift.", "charges_and_bond_orders": "Intrinsic charges and spin populations come from the DFT code's own form of intrinsic atomic orbitals, and bond orders are Wiberg–Mayer indices in similar orbitals.", "spin_orbit_coupling": "Its shift is that of self-consistent two-component PBE0, in a triple-zeta basis with spin–orbit core potentials on heavy atoms. A light degenerate radical has its first-order lowering instead, and a free F, Cl or Br atom has its hydride's shift plus that lowering (an atom's from the DFT code's built-in PBE atom)."}, "check_against_measurements": "On 30 measured transition metals' bond enthalpies (nearly all to F, Cl or methyl, and none of them to Zr or Hf), ωB97M-V is off by a mean of 18 kJ/mol (4.8%), and passes the marks that were set beforehand. Its changes between like molecules are 23% off, and 47 of the 49 clear ones have the right sign. The other methods' mean errors are PBE0-D3(BJ) 3.7%, r²SCAN-D4 6.2%, ωB97M(2) 5.3%, CCSD(T) 3.8% on 25. CCSD(T)'s leaves out 1 case with a free Cu atom or opposed spins, withheld by a rule made after this check showed that such values can be far off.", "check_of_the_search": "Of 139 random reactions that were searched again, with 2.5 times the effort and other random starts, 0 of 263 species and 2 of 32 saddles came out over 4 kJ/mol lower. The largest fall in a barrier was 41 kJ/mol (13%). The reaction enthalpies moved by a mean of 0.1 kJ/mol (0.04%). That leaves out 1 whose repeat hadn't ended.", "products_less_reactants": {"enthalpy_at_298_K_kJ_per_mol": {"ωB97M-V": 191.1, "PBE0-D3(BJ)": 190.5, "r²SCAN-D4": 183.9, "ωB97M(2)": 209.4, "CCSD(T)": 205.4}, "agreement": "The 5 values agree on its sign. They span 26 kJ/mol, or 13% of ωB97M-V's.", "its_parts_kJ_per_mol": {"ωB97M-V electronic energy": 204.2, "spin–orbit shift": -2.1, "PBE0-D3(BJ) zero-point energy": -13.9, "heating to 298 K": 2.8}, "PBE0-D3(BJ)_entropy_at_298_K_J_per_mol_K": 190, "ωB97M-V_Gibbs_energy_at_1_bar_kJ_per_mol": {"298 K": 134, "500 K": 96, "700 K": 59}, "D3(BJ)_dispersion's_part_of_PBE0's_value_kJ_per_mol": 22.8}, "the_broken_bond_in_PBE0-D3(BJ)": {"ligand": "iPr", "distances_Å": {"Ta–C": 2.143}, "bond_order": 0.89, "relaxed_force_constant_N_per_m": 184, "ligand's_intrinsic_charge_e": -0.16, "ligand's_Bader_charge_e": -0.29, "electronic_energy_to_part_the_unrelaxed_fragments_kJ_per_mol": 311, "their_relaxation_afterwards_kJ_per_mol": {"the rest": -73, "the ligand": -34}}, "ceilings_on_the_rate": {"method": "A rough ceiling, as no path was searched: the equilibrium constant, times the rate at which the two products would rejoin if every collision of hard spheres 5 Å across did so, and at most kT/h. A barrier to rejoining, a change of spin or the need to line up makes the real rate lower, perhaps by powers of ten. It's the forward rate alone, in the high-pressure limit, so a small molecule at a reactor's pressure can be far slower, and a surface far faster. The rates aren't checked against measurements, and an error of 10 kJ/mol changes one 8-fold at 300 °C. The methods share their entropies, whose error can be tenfold too, and isn't in the spread.", "200 °C": {"log10_of_the_rate_per_s": {"ωB97M-V": -1.4, "PBE0-D3(BJ)": -1.3, "r²SCAN-D4": -0.6, "ωB97M(2)": -3.4, "CCSD(T)": -3.0}, "spread_across_methods_in_powers_of_ten": 2.8, "in_ωB97M-V": {"set_by": "the products' parting", "ΔH_kJ_per_mol": 190, "log10_of_the_prefactor_of_exp(−ΔH/RT)_per_s": 19.6}}, "300 °C": {"log10_of_the_rate_per_s": {"ωB97M-V": 2.2, "PBE0-D3(BJ)": 2.3, "r²SCAN-D4": 2.9, "ωB97M(2)": 0.6, "CCSD(T)": 0.9}, "spread_across_methods_in_powers_of_ten": 2.3, "in_ωB97M-V": {"set_by": "the products' parting", "ΔH_kJ_per_mol": 189, "log10_of_the_prefactor_of_exp(−ΔH/RT)_per_s": 19.4}}, "400 °C": {"log10_of_the_rate_per_s": {"ωB97M-V": 4.8, "PBE0-D3(BJ)": 4.8, "r²SCAN-D4": 5.3, "ωB97M(2)": 3.3, "CCSD(T)": 3.7}, "spread_across_methods_in_powers_of_ten": 2.0, "in_ωB97M-V": {"set_by": "the products' parting", "ΔH_kJ_per_mol": 187, "log10_of_the_prefactor_of_exp(−ΔH/RT)_per_s": 19.3}}}, "species": [{"species": "Ta(iPr)Cl4", "name": "tetrachloro(isopropyl)tantalum", "formula": "C3H7Cl4Ta", "spin": "singlet", "starts_relaxed": {"by the learned potential": 24, "by DFT, until clearly higher": 1}, "in_PBE0-D3(BJ)": {"bonds_to_the_centre": [{"ligand": "iPr", "count": 1, "distances_Å": {"Ta–C": 2.143}, "bond_order": 0.89, "relaxed_force_constant_N_per_m": 184, "ligand's_intrinsic_charge_e": -0.16}, {"ligand": "Cl", "count": 1, "distances_Å": {"Ta–Cl": 2.311}, "bond_order": 0.95, "relaxed_force_constant_N_per_m": 222, "ligand's_intrinsic_charge_e": -0.31}, {"ligand": "Cl", "count": 1, "distances_Å": {"Ta–Cl": 2.292}, "bond_order": 1.01, "relaxed_force_constant_N_per_m": 232, "ligand's_intrinsic_charge_e": -0.29}, {"ligand": "Cl", "count": 1, "distances_Å": {"Ta–Cl": 2.321}, "bond_order": 0.93, "relaxed_force_constant_N_per_m": 215, "ligand's_intrinsic_charge_e": -0.33}, {"ligand": "Cl", "count": 1, "distances_Å": {"Ta–Cl": 2.268}, "bond_order": 1.07, "relaxed_force_constant_N_per_m": 257, "ligand's_intrinsic_charge_e": -0.25}], "angles_degrees": {"C–Ta–Cl": [88, 115, 119], "Cl–Ta–Cl": [89, 90, 92, 127, 175]}, "centre's_charge_e": {"intrinsic": 1.34, "Bader": 2.5}, "dipole_moment_D": 2.21, "highest_filled_level_eV": -8.13, "orbital_gap_eV": 4.99, "zero_point_energy_kJ_per_mol": 257.5, "entropy_at_298_K_J_per_mol_K": 479, "strongest_harmonic_infrared_bands_[cm⁻¹,km/mol]": [[361, 138], [391, 72], [409, 77], [1492, 22], [3031, 48]], "atoms_Å": "Ta 0.000 0.000 0.000; C -2.238 0.465 -1.854; C -1.181 -0.627 -1.674; C -0.471 -0.975 -2.973; H -2.961 0.149 -2.614; H -1.792 1.401 -2.197; H -2.802 0.667 -0.941; H -1.675 -1.530 -1.302; H -0.060 -0.086 -3.452; H -1.183 -1.436 -3.665; H 0.347 -1.682 -2.825; Cl 1.286 1.226 -1.478; Cl -0.571 1.940 1.079; Cl -1.465 -1.172 1.367; Cl 1.730 -1.376 0.509"}}, {"species": "TaCl4", "name": "tantalum tetrachloride", "formula": "Cl4Ta", "spin": "doublet", "⟨S²⟩_in_ωB97M-V": 0.752, "starts_relaxed": {"by the learned potential": 16, "by DFT, until clearly higher": 5}, "in_PBE0-D3(BJ)": {"bonds_to_the_centre": [{"ligand": "Cl", "count": 4, "distances_Å": {"Ta–Cl": 2.266}, "bond_order": 1.06, "relaxed_force_constant_N_per_m": 278, "ligand's_intrinsic_charge_e": -0.29}], "angles_degrees": {"Cl–Ta–Cl": [103, 124]}, "centre's_charge_e": {"intrinsic": 1.15, "Bader": 2.23}, "centre's_intrinsic_spin_population": 0.91, "dipole_moment_D": 0.0, "highest_filled_level_eV": -5.84, "orbital_gap_eV": 2.72, "zero_point_energy_kJ_per_mol": 12.6, "entropy_at_298_K_J_per_mol_K": 382, "strongest_harmonic_infrared_bands_[cm⁻¹,km/mol]": [[107, 7], [392, 58], [406, 204]], "atoms_Å": "Ta 0.000 0.000 0.000; Cl 0.661 -1.938 -0.971; Cl 1.082 1.975 -0.246; Cl 0.254 -0.437 2.209; Cl -1.998 0.399 -0.992"}}, {"species": "iPr", "name": "isopropyl radical", "formula": "C3H7", "smiles": "C[CH]C", "spin": "doublet", "⟨S²⟩_in_ωB97M-V": 0.754}], "run_times": ["search over shapes, conformers and spins, with the learned potential OrbMol-v2, 3 runs (5 to 15 atoms): 12 to 104 s each on 4 vCPUs (AMD EPYC, Intel Xeon).", "PBE0-D3(BJ) relaxations and vibrations, in the DFT code (15 atoms): 461 s on 8 vCPUs (AMD EPYC).", "single points in four functionals, with PBE0's charges and bond orders, in the DFT code (15 atoms): 221 s on 8 vCPUs (Intel Xeon).", "PBE0-D3(BJ) relaxations and vibrations, in the DFT code, 2 runs (5 to 10 atoms): 15 to 1,761 s each on 4 vCPUs (AMD EPYC).", "single points in four functionals, with PBE0's charges and bond orders, in the DFT code, 2 runs (5 to 10 atoms): 28 to 140 s each on 4 vCPUs (AMD EPYC).", "PBE0 single points without and with spin–orbit coupling, in the DFT code (15 atoms): 21 s on 8 vCPUs (AMD EPYC).", "CCSD(T) in a triple-zeta basis, and MP2 in a quadruple-zeta one, in the DFT code (15 atoms): 498 s on 32 vCPUs (Intel Xeon).", "PBE0 single points without and with spin–orbit coupling, in the DFT code, 2 runs (5 to 10 atoms): 13 to 47 s each on 4 vCPUs (AMD EPYC).", "CCSD(T) in a triple-zeta basis, and MP2 in a quadruple-zeta one, in the DFT code (5 atoms): 214 s on 16 vCPUs (AMD EPYC).", "CCSD(T) in a triple-zeta basis, and MP2 in a quadruple-zeta one, in the DFT code (10 atoms): 24 s on 8 vCPUs (AMD EPYC).", "PBE0-D3(BJ) single points of the two unrelaxed fragments, in the DFT code (5 atoms): 18 s on 8 vCPUs (AMD EPYC)."]}